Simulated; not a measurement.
{"formula": "Ca4SmO(BO3)3", "space_group": "Cm", "property": "relaxed structure and formation energy", "method": {"name": "r²SCAN", "program": "our DFT code", "known_error": "On compounds of trivalent lanthanides with 4f in the core in our tests, it missed measured volumes by 1.5% and five formation enthalpies by 0.1 eV per atom on average. Its competing phases and elements may have used any of our builds. Put on one zero, their energies agreed within 0.13 meV per atom in nine of ten, but about one magnetic run in fifty ended in another state."}, "notes": ["The hull is built from a list of measured and predicted phases of these elements, in the same method. Most of those were relaxed by a learned potential and then loosely by DFT, which in a few left the potential's cell as it was.", "A label such as Ca1 counts that element's sites, in the structure's order.", "Our list of phases has no other structure of this formula, so none was compared.", "Sm is calculated as trivalent, with its 4f electrons held in the core, so their moment and levels are left out. Its PAW file is pslibrary's, regenerated with an added f projector that was set by agreement with VASP.", "Holding 4f in the core leaves false steps in formation energy from one lanthanide to the next. In our tests against measurement, and relative to La₂O₃, the sesquioxides in plain r²SCAN are bound too weakly by 0.4 eV for each Pr, 0.25 for Nd and 0.1 for Sm, and too strongly by up to 0.1 for Tb to Er and 0.2 for Tm. Gd's and Lu's, with 4f in the valence, are 0.15 and 0.2 too weak on that scale. The steps are smaller in alloys. The energy above the hull mostly cancels these steps. A frozen 4f shell overstates the lanthanides' contraction. In our r²SCAN tests against measured cells, insulators' volumes were typically 2% too large with Pr or Nd and 1 to 2% too small with Dy to Tm, against 0.5% too large with Y, La or Lu. Sm's empty 4f level may really lie below the conduction band, and narrow the gap.", "The gap in r²SCAN is usually too narrow, unless a real 4f level lies inside it."], "caution": "Some of these results are doubtful; see the notes after them.", "values": {"formation_energy_eV_per_atom": -3.221, "energy_above_hull_meV_per_atom": 0, "band_gap_eV": 5.06, "gap_is_direct": true, "least_direct_gap_eV": 5.06, "density_g_per_cm3": 3.69, "volume_Å3_per_atom": 12.59, "magnetic_order_without_4f_moments": "none", "dimensions_of_bonding": 3, "is_polar": true, "nearest_neighbours_Å": {"B–O": 1.37, "Sm–O": 2.26, "Ca–O": 2.31}, "neighbours": {"Ca1": "6 O at 2.31 to 2.39 Å [CaO₆ octahedron, angles 80 to 101°]", "Ca2": "8 O at 2.32 to 2.96 Å", "Sm": "6 O at 2.26 to 2.45 Å [SmO₆ octahedron, angles 76 to 104°; 2 more O at 3.17 Å]", "B1 and B2": "3 O at 1.37 to 1.39 Å", "O1": "2 Sm at 2.26 and 2.27 Å and 2 Ca at 2.31 Å", "O2": "1 B at 1.38 Å and 2 Sm at 2.37 and 2.45 Å", "O3 and O4": "1 B at 1.37 to 1.38 Å and 3 Ca at 2.32 to 2.48 Å", "O5": "1 B at 1.37 Å and 4 Ca at 2.33 to 2.87 Å", "O6": "1 B at 1.39 Å, 2 Ca at 2.34 and 2.35 Å and 1 Sm at 2.41 Å"}, "shortest_distances_of_other_pairs_Å": {"Ca–B": 2.75, "Ca–Ca": 3.56, "Sm–Sm": 3.57, "Ca–Sm": 3.79}, "lowest_mixture_of_other_formulas": [{"formula": "Ca3(BO3)2", "space_group": "R-3c", "share_of_atoms": 0.815, "formation_energy_eV_per_atom": -3.146, "structure_is_from": "the Materials Project"}, {"formula": "Sm2O3", "space_group": "Ia-3", "share_of_atoms": 0.093, "formation_energy_eV_per_atom": -3.729, "structure_is_from": "the Materials Project"}, {"formula": "SmBO3", "space_group": "C2/c", "share_of_atoms": 0.093, "formation_energy_eV_per_atom": -3.336, "structure_is_by_analogy": true}], "energy_above_that_mixture_meV_per_atom": -3}, "measured": ["Measured at an unlisted temperature: a = 8.114 Å, b = 16.061 Å, c = 3.579 Å and β = 101.38° (Norrestam et al., Chemistry of Materials 4, 737, 1992; COD 4001738). The relaxed volume is 0.9% smaller. In the measured cell, the relaxed fractional coordinates put every atom within 0.03 Å of its measured place.", "Measured: volume 12.76 Å³/atom (diffraction).", "Measured: volume 12.70 Å³/atom (diffraction)."], "structure": {"cell": {"a": 8.093, "b": 15.981, "c": 3.574, "beta": 101.35}, "sites": [["Ca", "4b", 0, 0.1129, 0], ["Ca", "4b", 0.1242, 0.3176, 0.331], ["Sm", "2a", 0.3578, 0, 0.6705], ["B", "2a", 0.7355, 0, 0.3736], ["B", "4b", 0.3106, 0.1944, 0.7558], ["O", "2a", 0.1822, 0, 0.0901], ["O", "2a", 0.5618, 0, 0.2762], ["O", "4b", 0.1543, 0.1708, 0.5578], ["O", "4b", 0.3215, 0.4252, 0.4222], ["O", "4b", 0.3273, 0.269, 0.9502], ["O", "4b", 0.4496, 0.1437, 0.7547]], "relaxed_in": "r²SCAN", "before_relaxation": {"source": "a measured one from the Crystallography Open Database", "space_group": "Cm", "cell": {"a": 8.114, "b": 16.061, "c": 3.579, "beta": 101.38}, "sites": [["Ca", "4b", 0, 0.113, 0], ["Ca", "4b", 0.1222, 0.3184, 0.3362], ["Sm", "2a", 0.3579, 0, 0.6705], ["B", "2a", 0.7366, 0, 0.3748], ["B", "4b", 0.3098, 0.1947, 0.7543], ["O", "2a", 0.1845, 0, 0.0909], ["O", "2a", 0.5621, 0, 0.2777], ["O", "4b", 0.153, 0.1711, 0.558], ["O", "4b", 0.3215, 0.4255, 0.4215], ["O", "4b", 0.3271, 0.269, 0.9495], ["O", "4b", 0.448, 0.144, 0.7521]]}}, "notes_on_the_results": {"notes": ["A learned potential took the relaxation's first steps, and DFT finished it. Its relaxation looked for no distortion of lower symmetry, except any that an order of spins or orbitals brings. A separate calculation of its harmonic phonons, in the same method, gave an imaginary mode. That may mean that the crystal would distort at 0 K. These values are for the structure as given.", "Through its 6 O, Ca1 shares edges with 5 Ca, and corners with 2 Ca (Ca–O–Ca 103 to 124°), 2 Sm and 5 B. Through its 8 O, Ca2 shares edges with 5 Ca, 2 Sm and 3 B, and corners with 6 Ca and 2 B. Through its 6 O, Sm shares edges with 4 Ca and 2 Sm, and corners with 4 Ca and 4 B. Through its 3 O, B1 shares edges with 2 Ca, and corners with 4 Ca and 2 Sm. Through its 3 O, B2 shares edges with 2 Ca, and corners with 5 Ca and 1 Sm.", "The formation energy is relative to fcc Ca, rhombohedral Sm, α-rhombohedral B and O₂ molecules.", "The relaxed crystal is itself among the listed phases, one from the Materials Project, and the Materials Project or the COD lists a sample in its space group.", "No moments survive from a start with parallel spins.", "The band gap is direct, at Γ."]}, "run_times": {"relaxation_and_ground_state": ["Our DFT code, r²SCAN single point, 2 runs (18 atoms): 20 s (48 k-points, spin-polarised) and 28 s (192 k-points) on 4 vCPUs.", "Our DFT code, r²SCAN relaxation (18 atoms, 48 k-points, 5 steps): 25 s on 4 vCPUs (Intel Xeon 6975P-C).", "Our DFT code, r²SCAN single point with band energies, 2 runs (18 atoms, 48 k-points): 21 s (bands at 5 k-points) and 42 s (bands at 94 k-points) on 4 vCPUs.", "Together these used 9.1 vCPU-minutes."]}}